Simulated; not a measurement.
{"formula": "AgBi2F11", "space_group": "Ibam", "property": "electric field gradients and quadrupole couplings", "method": {"name": "r²SCAN", "program": "dft", "known_error": "In our tests on 74 crystals, 83 quadrupole couplings of various elements lay typically 10% from the measured ones, and within 25% four times in five, though small ones can be far off."}, "notes": ["The gradients are for atoms at rest. Vzz is the tensor's principal value of largest size. A coupling is the size of eQVzz/h, for the isotope's tabulated quadrupole moment Q (Stone, IAEA, INDC(NDS)-0833, 2021, and for Bi arXiv:2503.19488). A site's number counts its element's sites in the structure's order. The gradients are calculated with harder PAW data than usual, which can change the gradients at elements other than Bi by about a tenth.", "Spin–orbit coupling is left out, which can move the gradients at and beside Bi. In our tests it moved some heavy elements' by next to nothing, and Bi's in Bi₂Se₃ by over half.", "The remaining notes are on the crystal's structure and ground state.", "r²SCAN puts Cu's and Ag's filled d levels too high, so such a compound's gap is typically 1 to 2 eV too narrow, and can close."], "caution": "Some of these results are doubtful; see the notes after them.", "structure": {"cell": {"a": 8.09, "b": 10.131, "c": 10.717}, "sites": [["Ag", "4a", 0, 0, 0.25], ["Bi", "8j", 0.1361, 0.315, 0], ["F", "4d", 0.5, 0, 0], ["F", "8j", 0.1335, 0.7106, 0], ["F", "16k", 0.0924, 0.1787, 0.1353], ["F", "16k", 0.2508, 0.4194, 0.1353]], "relaxed_in": "r²SCAN", "starting_structure": "a calculated one from the Alexandria database"}, "values": {"sites": {"Ag": {"Vzz_1e21_V_per_m2": 4.31, "asymmetry": 0.63}, "Bi": {"Vzz_1e21_V_per_m2": 38.0, "asymmetry": 0.06, "Vzz_axis": "towards a neighbouring F", "isotope": "209Bi", "quadrupole_coupling_size_MHz": 388, "highest_NQR_line_MHz": 64.6}, "F1": {"Vzz_1e21_V_per_m2": 20.5, "asymmetry": 0.18}, "F2": {"Vzz_1e21_V_per_m2": 17.9, "asymmetry": 0.01}, "F3": {"Vzz_1e21_V_per_m2": 21.7, "asymmetry": 0.07}, "F4": {"Vzz_1e21_V_per_m2": 20.8, "asymmetry": 0.1}}}, "ground_state": {"method": "r²SCAN", "program": "dft", "energy_above_hull_meV_per_atom": 49, "magnetic_order": "none"}, "notes_on_the_results": {"notes": ["Among the atoms of Bi, Vzz lies along 2 different directions.", "By Löwdin's projections, Bi's p orbital along the axis of Vzz holds 0.44 electrons, and the two across it 0.44 each on average. These counts move charge from anions to cations, so they compare only between sites with like neighbours, and to about 0.03 electron. In our tests an imbalance of under 0.2 electron followed the gradient poorly.", "At Ag, F1, F2, F3 and F4, a coarser mesh of k-points may change the gradient by up to a quarter, or by 0.04 × 10²¹ V/m² where it is small.", "The remaining notes are on the crystal's structure and ground state.", "Spin–orbit coupling takes the ground state's density of states at the Fermi level from 0.13 to 0.17 per eV per atom."]}, "run_times": {"this_property": ["r²SCAN single point with electric field gradients, 2 runs (28 atoms, 800 eV cutoff): 55 s (5×5×5 k-mesh) and 91 s (256 k-points) on 16 vCPUs (Intel Xeon).", "r²SCAN single point (28 atoms, 6×6×6 k-mesh): 38 s on 16 vCPUs (Intel Xeon).", "Together these used 49 vCPU-minutes."]}}